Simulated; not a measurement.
{"formula": "FeOCl", "space_group": "Pmmn", "property": "relaxed structure and ground state", "method": {"name": "optB88-vdW", "program": "VASP 6.6.1", "in_general": "The crystal is relaxed with density functional theory in VASP, a plane-wave PAW code, using optB88-vdW, a nonlocal van der Waals functional, with spin. DFT starts from a learned potential's guess (PET-MAD or PET-OMat) where that lies near the starting structure, and from the starting structure too where the guess goes far. A few collinear magnetic orders are tried wherever a moment survives, and the relaxation keeps the starting symmetry unless such an order lowers it. All this is at 0 K, for perfectly ordered crystals, without zero-point energy, spin–orbit coupling or a Hubbard U. VASP gives the energies, forces and stresses, and our own optimiser moves the atoms and the cell, with the stress corrected for the finite cutoff.", "caveats": ["This functional's exchange is a GGA's, which makes a magnetic insulator's gap far too narrow, or closes it. In our test rev-vdW-DF2 gave NiCl₂ 1.0 eV, where HSE06 gave 4.2."]}, "notes": ["This functional's exchange is a GGA's, which makes a magnetic insulator's gap far too narrow, or closes it. In our test rev-vdW-DF2 gave NiCl₂ 1.0 eV, where HSE06 gave 4.2."], "values": {"volume_Å3_per_atom": 16.18, "density_g_per_cm3": 3.67, "formation_energy_eV_per_atom": -1.258, "band_gap_eV": 0.22, "least_direct_gap_eV": 0.37, "magnetic_order": "antiferromagnetic", "net_spin_moment_μB_per_formula_unit": 0.0, "largest_atomic_spin_moment_μB": 3.36}, "structure": {"origin_choice": 2, "cell": {"a": 3.372, "b": 3.666, "c": 7.852}, "sites": [["Fe", "2a", 0.25, 0.25, 0.1214], ["O", "2b", 0.25, 0.75, 0.052], ["Cl", "2b", 0.25, 0.75, 0.6679]], "relaxed_in": "optB88-vdW", "starting_structure": "a measured one from the Crystallography Open Database", "before_relaxation": {"space_group": "Pmmn", "origin_choice": 2, "cell": {"a": 3.302, "b": 3.78, "c": 7.917}, "sites": [["Fe", "2a", 0.25, 0.25, 0.1157], ["O", "2b", 0.25, 0.75, 0.0483], ["Cl", "2b", 0.25, 0.75, 0.67]]}}, "measured": ["Measured at an unlisted temperature: a = 3.302 Å, b = 3.780 Å and c = 7.917 Å (Lind, Acta Crystallographica B 26, 1058, 1970; COD 2106381). The relaxed volume is 1.8% smaller. In the measured cell, the relaxed fractional coordinates put every atom within 0.05 Å of its measured place."], "notes_on_the_results": {"notes": ["Relaxed FeOCl: space group Pmmn, 6 atoms in the primitive cell, 16.18 Å³ per atom, 3.67 g/cm³", "Neighbours: Fe has 4 O (2 at 1.91 and 2 at 2.17 Å, the nearest two 147° apart) and 2 Cl at 2.36 Å [FeO₄Cl₂ octahedron, uneven bonds, angles 80 to 102°]. O has 4 Fe (2 at 1.91 and 2 at 2.17 Å, the nearest two 147° apart). Cl has 2 Fe at 2.36 Å (91° apart). The shortest Fe–Fe distance is 3.14 Å.", "The strongest bonds, judged by their lengths, form layers, and the shortest contact between those is Cl–Cl at 3.63 Å.", "Formation energy: −1.258 eV per atom, from ferromagnetic bcc Fe (space group Im-3m), O₂ molecules and Cl₂ molecules.", "Magnetism: antiferromagnetic, with no net moment. Spins are opposed in half of the Fe–Fe pairs at 3.14 Å and in all at 3.37 Å. The spins form alternating (110) layers, 2.5 Å apart. The pairs that O bridges at over 140° are Fe–O–Fe at 3.67 Å (147°), all opposed. The moments within atomic spheres, whose radii are about 0.4 of each atom's shortest bond and so grow with it, are Fe ±3.36 μB.", "This is the lowest state found from nine collinear starts. On the structure relaxed from parallel spins, rougher runs with fewer k-points give the states these energies in meV per Fe, by the share of Fe–Fe pairs that are opposed: this order (half at 3.09 Å, all at 3.29 Å, all at 3.74 Å, half at 6.54 Å and none at 6.57 Å), −272; half at 3.09 Å, half at 3.29 Å, all at 3.74 Å, half at 6.54 Å and all at 6.57 Å, −262; half at 3.09 Å, none at 3.29 Å, all at 3.74 Å, half at 6.54 Å and none at 6.57 Å, −243; half at 3.09 Å, all at 3.29 Å, none at 3.74 Å, half at 6.54 Å and none at 6.57 Å, −101; parallel, 0. With each relaxed and with the full k-points, this state lies 315 meV per Fe below parallel spins. The list leaves out further states, from −71 up.", "This order strains the crystal by up to 0.9%, which is averaged out in the structure above.", "Band gap (optB88-vdW): 0.22 eV, indirect. The least direct gap is 0.37 eV. That is in the zone of the magnetic cell, which is twice as large as the crystal's primitive cell and folds its bands."]}, "run_times": {"this_calculation": ["VASP, optB88-vdW single point, 11 runs (light settings): from 30 s (6 atoms, 144 k-points) to 3.0 min (12 atoms, 72 k-points, spin-polarised) on 16 vCPUs, summing to 16 min.", "VASP, optB88-vdW single point (24 atoms, 36 k-points, spin-polarised, light settings): 5.9 min on 32 vCPUs (AMD EPYC).", "The learned potential PET-OMat, finite-difference Hessian to precondition DFT's relaxation, 8 runs: from 6 s to 10 s (both of those: 6 atoms) on 4 vCPUs (AMD EPYC), summing to 65 s.", "VASP, optB88-vdW relaxation, 8 runs: from 2.0 min (6 atoms, 216 k-points, 4 steps) to 14 min (12 atoms, 63 k-points, spin-polarised, 6 steps) on 16 vCPUs, summing to 68 min.", "VASP, optB88-vdW single point with band energies (12 atoms, 100 k-points, bands at 245 k-points, spin-polarised): 20 min on 16 vCPUs (AMD EPYC).", "Together these used 31 vCPU-hours."]}}